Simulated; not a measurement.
{"formula": "C8H14AgNO5S", "space_group": "P-1", "property": "orbital make-up of the electronic states", "method": {"name": "r²SCAN+rVV10, with Löwdin's projections of the states", "program": "our DFT code", "known_error": "In our tests on 61 crystals, our DFT code and VASP agreed within 0.05 eV on a centre and 1 point on a share nine times in ten, but another choice of orbitals often changes a share by 10 to 60% of itself, and typically moves a centre by 0.1 eV, or by 0.3 for an early metal's d and 0.7 for a metal's p."}, "notes": ["Our DFT code projects the states on free atoms' orbitals, made orthogonal by Löwdin's method, and our own script averages over energy, so counts and shares are approximate.", "A shell's centre is the mean energy of the middle 80% of its filled states, over all its element's atoms, and its marks are the means around their 10% and 90% points. Its count includes its share of the bonds, so a formally empty shell has one too.", "What a shell has below the lowest energy that is counted, as in the 2s bands of N, O and F, is left out, so its count can be short.", "Energies are from the valence-band top, and states are counted down to −12 eV. A shell may have gaps between its marks, so its centre is a mean and needn't be a level. Weight in a distant band can pull a mark far out, and the centre too.", "The shares of the highest filled and the lowest empty state are means over any states that are degenerate with them. Those within 0.3 eV can differ, since a flatter band nearby can outweigh that state.", "The rest of the states lies in shells that aren't named, such as most elements' outer s, or in no orbital, as between the atoms. At the lowest empty state it is so large that the named shells are a poor description. Most metals' empty p shells aren't projected on, so their neighbours' counts and shares take in part of that weight.", "The remaining notes are on the crystal's structure and ground state.", "r²SCAN+rVV10 puts Cu's and Ag's filled d levels too high, so such a compound's gap is typically 0.6 to 1.1 eV too narrow, and can close."], "caution": "The crystal's structure or ground state is in some doubt; see the notes after the results.", "values": {"filled_shells": {"Ag 4d": {"electrons_per_atom": 9.9, "centre_eV": -2.07, "lower_mark_eV": -3.9, "upper_mark_eV": -1.1}, "C 2p": {"electrons_per_atom": 2.9, "centre_eV": -5.12, "lower_mark_eV": -9.3, "upper_mark_eV": -1.6}, "O 2p": {"electrons_per_atom": 4.9, "centre_eV": -4.5, "lower_mark_eV": -8.5, "upper_mark_eV": -2.0}, "N 2p": {"electrons_per_atom": 4.0, "centre_eV": -6.28, "lower_mark_eV": -9.4, "upper_mark_eV": -1.9}, "H 1s": {"electrons_per_atom": 0.5, "centre_eV": -6.29, "lower_mark_eV": -9.8, "upper_mark_eV": -3.6}, "S 3p": {"electrons_per_atom": 1.4, "centre_eV": -7.48, "lower_mark_eV": -10.0, "upper_mark_eV": -5.3}}, "shares_within_0.3_eV_of_the_valence_band_top_percent": {"C 2p": 35, "Ag 4d": 29, "N 2p": 17, "O 2p": 7, "H 1s": 2, "the rest": 10}, "shares_within_0.3_eV_of_the_conduction_band_bottom_percent": {"C 2p": 73, "H 1s": 5, "O 2p": 4, "S 3p": 2, "the rest": 15}, "shares_of_the_highest_filled_state_percent": {"C 2p": 34, "Ag 4d": 29, "N 2p": 18, "O 2p": 8, "H 1s": 2, "the rest": 9}, "shares_of_the_lowest_empty_state_percent": {"C 2p": 30, "H 1s": 11, "O 2p": 3, "Ag 4d": 3, "S 3p": 2, "the rest": 50}}, "structure": {"cell": {"a": 6.277, "b": 7.486, "c": 11.853, "alpha": 75.02, "beta": 90.34, "gamma": 88.11}, "sites": [["Ag", "2i", 0.0982, 0.0057, 0.1185], ["C", "2i", 0.0499, 0.2793, 0.2766], ["C", "2i", 0.0982, 0.7135, 0.5], ["C", "2i", 0.1092, 0.2171, 0.4869], ["C", "2i", 0.1539, 0.6475, 0.7102], ["C", "2i", 0.179, 0.7112, 0.382], ["C", "2i", 0.1786, 0.2145, 0.3763], ["C", "2i", 0.2254, 0.6466, 0.5991], ["C", "2i", 0.2529, 0.1468, 0.5912], ["O", "2i", 0.1936, 0.4664, 0.9276], ["O", "2i", 0.1532, 0.7322, 0.0876], ["O", "2i", 0.2906, 0.0663, 0.9105], ["O", "2i", 0.425, 0.725, 0.8552], ["O", "2i", 0.4835, 0.4373, 0.7976], ["N", "2i", 0.1278, 0.2655, 0.1676], ["H", "2i", 0.0721, 0.6397, 0.3366], ["H", "2i", 0.0556, 0.3597, 0.0995], ["H", "2i", 0.0283, 0.656, 0.0942], ["H", "2i", 0.1906, 0.8528, 0.3259], ["H", "2i", 0.1841, 0.0301, 0.6542], ["H", "2i", 0.2769, 0.2535, 0.6377], ["H", "2i", 0.2897, 0.2795, 0.1618], ["H", "2i", 0.3625, 0.9564, 0.8978], ["H", "2i", 0.2756, 0.6553, 0.1251], ["H", "2i", 0.3363, 0.6438, 0.3869], ["H", "2i", 0.3381, 0.1609, 0.3656], ["H", "2i", 0.3844, 0.5903, 0.5911], ["H", "2i", 0.4085, 0.1015, 0.5662], ["H", "2i", 0.37, 0.1731, 0.8713], ["S", "2i", 0.3272, 0.5633, 0.8315]], "relaxed_in": "r²SCAN+rVV10", "starting_structure": "a measured one from the Crystallography Open Database"}, "ground_state": {"method": "r²SCAN+rVV10", "program": "our DFT code", "energy_above_hull_meV_per_atom": 157, "magnetic_order": "none"}, "notes_on_the_results": {"notes": ["The remaining notes are on the crystal's structure and ground state.", "The crystal's relaxation moved far from the starting structure.", "Its volume ends 9% smaller than in the measured structure from which it began. The calculation leaves out thermal and zero-point expansion."]}, "run_times": {"this_property": ["Our DFT code, r²SCAN+rVV10 single point with density of states (60 atoms, 48 k-points, 360-point k-mesh for the density of states): 3.5 min on 16 vCPUs (Intel Xeon)."]}}